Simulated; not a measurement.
{"step": "Al(CH3)3* + TaBr5* → Al(CH3)3Br* + TaBr4*", "face": "Al₃Ta(110)", "about": "Part of a network of reactions for the thermal atomic layer deposition of Al3Ta on itself. The slab was cut from the crystal at rev-vdW-DF2's lattice (a = 3.846, c = 8.550 Å), and is 8.1 Å thick, with its lowest 57% of atoms held and Al outermost. In rev-vdW-DF2 it had the lowest surface energy of 23 endings of 9 low-index faces that aren't polar, each in its smallest cell, at chemical potentials midway between those of the film's equilibria with its two neighbouring solids. In rev-vdW-DF2's tests of this slab with Cl, CO and an adatom, a finer k-mesh than the energies' moved an energy of adsorption by up to 0.01 eV (0.7%), a wider cell (where the site was the same) by 0.01 eV (0.6%), and more held layers by 0.04 eV (2.3%), where the percentages are of those energies' mean size.", "method": "Plane-wave PAW DFT in our DFT code. rev-vdW-DF2 made the structures and vibrations, from starts that learned potentials proposed, and r²SCAN+rVV10, optB88-vdW and RPBE are single points on those structures. optB88-vdW is close kin to rev-vdW-DF2, so their agreement shows little, and RPBE has no dispersion, so it binds large fragments too weakly. A star marks what is adsorbed. Each fragment is alone in its cell on a clean face, where a film that grows is crowded and rough. Energies are electronic, with no zero-point energy unless they say so. The slab is Al88Ta24, with its lowest 64 atoms held, in a cell of 1.86 nm² by 25 Å, with a dipole correction. Its k-mesh is 2×2 shifted for structures and 3×3 shifted for energies, which are extrapolated from a Gaussian smearing of 0.2 eV. Each energy had a search for lower electronic states. rev-vdW-DF2's also tested for a magnet, and the other methods have spin only where it found one. Wavenumbers are with the slab held still, so by the reduced mass the stretch of a bond to one of its atoms is too low, by up to about half where that atom is much the lighter. Reactants and products are each at their lowest found, and apart, from runs that aren't among those timed here. For a metal complex that any cycle doses, a whole silane, H2, O2, O3 and N2O, that is only among the forms in which it lands from the gas. Atoms count as bonded within 1.22 times the sum of their covalent radii plus 0.1 Å, and hollows of different stacking aren't told apart.", "search": "The learned potential PET-MAD began 36 scans and 80 guesses with the bonds half made, and refined the lowest, which it also tried at 24 other places. Another learned potential climbed from 32 copies of the lowest tops. DFT tried 1 of the lowest paths, and a lower one may exist. Moves between sites and conformers are taken to be faster than the step. One calculator jumped between all these structures, which is the likely cause of any warning on its trajectory's energy.", "known_errors": ["Against 15 barriers of small molecules on Ru, Rh, Ir and NiAl, derived from measurements (three are those of functionals that match molecular beams, one of them RPBE), the mean absolute error was 0.41 eV (46% of the mean size) in rev-vdW-DF2, 0.50 (55%) in r²SCAN+rVV10, 0.35 (39%) in optB88-vdW and 0.16 (18%) in RPBE. On average rev-vdW-DF2 put the 7 from the gas 0.56 eV (77%) too low, the 5 splittings on the surface 0.29 eV (31%) too low and the 3 recombinations 0.28 eV (22%) too high. In rev-vdW-DF2, 29 differences between them of over 0.2 eV (0.87 on average) were 58% off, and 86% had the right sign. So rev-vdW-DF2 missed our pass mark (0.2 eV and 25%, with differences under 50% off and 85% right in sign). RPBE met it. Trends between faces are barely tested. No measured case had a halogen, a precursor or a large ligand, or was on Mo or a silicide.", "In all 26 whole reactions that were checked against tabulated enthalpies (of metal halides, carbonyls and RuO₄), all four methods put the way from the gaseous precursor to the film too far uphill, by a mean 1.6 to 1.9 eV a molecule (47% to 57% of the mean size). Their spread doesn't show this error, and how it's shared among the steps is unknown.", "A random 162 steps were searched again on PET-MAD alone, about three times as hard and from another seed. In rev-vdW-DF2 its top was over 0.1 eV lower (about 14% of a typical barrier) in 24, and that much higher in 11. Only 10 of the lower ones were converged saddles that lead to the products, and those were at most 0.5 eV lower.", "As a test of the program alone, VASP made r²SCAN+rVV10 single points on the same structures for 1099 steps of smaller fragments without spin. Its barriers differed from our DFT code's by a mean 0.004 eV (0.6% of their mean size), and by at most 0.03."], "outcome": "On the lowest proposed path DFT couldn't converge this step's saddle, so the barrier is only an estimate, which may be too high or too low. The top is no stationary point: DFT relaxed it with its reacting coordinates held where PET-MAD's path was highest, and with springs on any other bond within the adsorbate that was about to part. Its distances from the slab were held too, as a first relaxation slid away from that point or was otherwise unsound. ", "reaction_energy_eV": {"rev-vdW-DF2": -0.75, "r²SCAN+rVV10": -0.41, "optB88-vdW": -0.87, "RPBE": -0.97, "range": "0.56 eV, 75% of their mean size (0.46 eV without RPBE)", "signs": "agree"}, "in_rev-vdW-DF2": {"apart": {"Al(CH3)3*": "Al to 2 Al and 1 Ta; C to 1 Al (×2)", "TaBr5*": "Ta to 4 Al and 1 Ta; Br to 1 Al (×4)", "Al(CH3)3Br*": "Br to 1 Al", "TaBr4*": "Ta to 4 Al and 1 Ta; Br to 1 Al (×4)"}, "at_the_top": {"bonds_to_the_slab_Å": {"Al1–Al(s)": [2.69, 2.71, 3.04, 3.13], "Al1–Ta(s)": [2.73], "C6–Al(s)": [2.28], "C10–Al(s)": [2.09], "Ta14–Al(s)": [2.7, 2.76, 3.04], "Ta14–Ta(s)": [3.08], "Br15–Al(s)": [2.46], "Br16–Al(s)": [2.5, 2.76], "Br18–Al(s)": [2.52], "Br19–Al(s)": [2.42]}, "own_bonds_Å": {"Al1–C2": 1.99, "Al1–C6": 2.15, "Al1–C10": 2.4, "Ta14–Br15": 2.85, "Ta14–Br16": 2.85, "Ta14–Br17": 2.57, "Ta14–Br18": 2.75}, "bader_charge_e": -3.19, "bader_charges_e": {"Al1": 1.72, "C2": -0.7, "C6": -0.88, "C10": -0.87, "Ta14": 0.77, "Br15": -0.69, "Br16": -0.72, "Br17": -0.52, "Br18": -0.67, "Br19": -0.73}, "work_function_eV": {"clean": 4.01, "with_it": 4.69}, "d_band_centre_of_the_bonded_atoms_when_clean_eV": 0.47, "largest_move_of_a_slab_atom_Å": 0.21, "structure_Å": "Al1 0.00 0.00 1.45; C2 -1.38 0.73 2.68; H3 -2.28 0.08 2.69; H4 -1.04 0.79 3.73; H5 -1.72 1.74 2.40; C6 1.99 0.03 2.27; H7 1.47 0.12 3.25; H8 2.81 0.76 2.42; H9 2.44 -0.97 2.22; C10 -0.25 -2.24 2.27; H11 -0.85 -3.17 2.34; H12 0.74 -2.49 2.66; H13 -0.74 -1.58 3.00; Ta14 -0.68 6.00 1.57; Br15 -3.40 5.85 2.40; Br16 1.96 6.83 2.24; Br17 -0.53 5.51 4.09; Br18 -1.29 8.53 2.45; Br19 1.08 3.13 2.24; Ta(s) -0.17 0.23 -1.26; Al(s) 0.07 2.80 0.06; Al(s) -0.41 -2.34 0.19; Al(s) 2.20 0.96 0.20; Al(s) -2.57 -0.59 -0.06; Ta(s) 0.34 5.29 -1.25; Al(s) -1.85 6.92 -1.08; Al(s) 0.67 7.85 0.02; Al(s) -2.16 4.32 0.07; Al(s) -4.23 6.12 0.10; Al(s) 2.79 6.04 0.02; Al(s) -1.56 9.40 0.10"}}, "notes": ["Whatever has over nine atoms other than H is in a wider cell than the rest. Each energy is taken against its own cell's clean slab.", "Past the top further bonds part, to give Al(CH3)2Br* + TaBr2* + CH3* + 2 Br*, so the path doesn't end at the equation's products, and any backward rate follows only from detailed balance."], "run_times": ["a search for a fragment's poses with the learned potential PET-MAD (125 atoms): 1,292 s on 16 vCPUs (AMD EPYC).", "a search for a step's saddles with the learned potential PET-MAD (131 atoms): 5,127 s on 16 vCPUs (AMD EPYC).", "rev-vdW-DF2 search for a saddle and its ends in our DFT code, with the learned potential PET-MAD choosing the steps, 2 runs (131 atoms): 696 to 11,643 s each on 16 vCPUs (AMD EPYC, Intel Xeon).", "rev-vdW-DF2 relaxation of a slab in our DFT code (112 atoms): 74 s on 16 vCPUs (AMD EPYC).", "rev-vdW-DF2 single point on a slab in our DFT code, with a search for lower electronic states, 3 runs (112 to 131 atoms): 47 to 906 s each on 16 vCPUs (AMD EPYC, Intel Xeon).", "r²SCAN+rVV10 single point on a slab in our DFT code, with a search for lower electronic states, 2 runs (112 to 131 atoms): 154 to 302 s each on 16 vCPUs (AMD EPYC).", "optB88-vdW single point on a slab in our DFT code, with a search for lower electronic states, 2 runs (112 to 131 atoms): 84 to 85 s each on 16 vCPUs (AMD EPYC).", "RPBE single point on a slab in our DFT code, with a search for lower electronic states, 2 runs (112 to 131 atoms): 47 to 83 s each on 16 vCPUs (AMD EPYC).", "searches for saddles and their ends with a learned potential, and not DFT (131 atoms): 18 s on one shared H100.", "rev-vdW-DF2 relaxation of a held top in our DFT code, with the learned potential PET-MAD choosing the steps (131 atoms): 97 s on 16 vCPUs (AMD EPYC).", "rev-vdW-DF2 force constants of an adsorbate by finite differences in our DFT code, 4 runs (131 atoms): 509 to 2,650 s each on 16 vCPUs (AMD EPYC, Intel Xeon)."]}